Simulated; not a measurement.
{"formula": "RbCuMgSe2", "space_group": "Cmme", "property": "relaxed structure and formation energy", "method": {"name": "r²SCAN+rVV10", "program": "dft"}, "notes": ["A learned potential took the relaxation's first steps, and DFT finished it. No distortion of lower symmetry was looked for, except any that an order of spins or orbitals brings, so the crystal may be unstable against one.", "The hull is built from a list of measured and predicted phases of these elements, in the same method. Most of those were relaxed by a learned potential and then loosely by DFT, which in a few left the potential's cell as it was.", "In our tests the cohesive energies of 22 transition metals missed by 0.4 eV per atom on average, and a compound carries its elements' errors in proportion.", "The formation energy is relative to bcc Rb, fcc Cu, hcp Mg and trigonal Se.", "Our list of phases has no other structure of this formula, so none was compared.", "r²SCAN+rVV10 puts Cu's and Ag's filled d levels too high, so such a compound's gap is typically 0.6 to 1.1 eV too narrow, and can close."], "structure": {"cell": {"a": 6.329, "b": 14.227, "c": 5.861}, "sites": [["Rb", "4g", 0, 0.25, 0.2308], ["Cu", "4c", 0, 0, 0], ["Mg", "4b", 0.25, 0, 0.5], ["Se", "8m", 0, 0.1109, 0.7241]], "relaxed_in": "r²SCAN+rVV10", "before_relaxation": {"source": "a calculated one from the Alexandria database", "space_group": "Cmme", "cell": {"a": 6.488, "b": 14.51, "c": 5.946}, "sites": [["Rb", "4g", 0, 0.25, 0.2312], ["Cu", "4c", 0, 0, 0], ["Mg", "4b", 0.25, 0, 0.5], ["Se", "8m", 0, 0.109, 0.7221]]}}, "values": {"formation_energy_eV_per_atom": -1.073, "energy_above_hull_meV_per_atom": 39, "cohesive_energy_eV_per_atom": 3.51, "band_gap_eV": 2.4, "gap_is_direct": false, "least_direct_gap_eV": 2.42, "density_g_per_cm3": 4.17, "volume_Å3_per_atom": 26.39, "magnetic_order": "none", "dimensions_of_bonding": 3, "is_polar": false, "nearest_neighbours_Å": {"Cu–Se": 2.26, "Mg–Se": 2.59, "Rb–Se": 3.5}, "neighbours": {"Rb": "8 Se (2 at 3.50, 2 at 3.57 and 4 at 3.74 Å) [RbSe₈ cube]", "Cu": "2 Se at 2.26 Å (180° apart)", "Mg": "4 Se at 2.59 Å [MgSe₄ tetrahedron, angles 105 to 119°]", "Se": "1 Cu at 2.26 Å, 2 Mg at 2.59 Å and 4 Rb (1 at 3.50, 1 at 3.57 and 2 at 3.74 Å)"}, "shortest_distances_of_other_pairs_Å": {"Cu–Cu": 3.16, "Mg–Mg": 3.16, "Cu–Mg": 3.33, "Rb–Cu": 3.81}, "lowest_mixture_of_other_formulas": [{"formula": "Rb2Mg3Se4", "space_group": "Ibam", "share_of_atoms": 0.6, "formation_energy_eV_per_atom": -1.493, "structure_is_by_analogy": true}, {"formula": "RbCu2Se2", "space_group": "I4/mmm", "share_of_atoms": 0.333, "formation_energy_eV_per_atom": -0.65, "structure_is_by_analogy": true}, {"formula": "Cu", "share_of_atoms": 0.067}], "energy_above_that_mixture_meV_per_atom": 39}, "notes_on_the_results": {"notes": ["Through its 4 Se, Mg shares edges with 2 Mg. That count leaves out Rb and Cu.", "The relaxed crystal is itself among the listed phases, one from Alexandria.", "No moments survive from a start with parallel spins.", "The band gap is indirect, from Γ to the zone-boundary point k = (0, 1, 0). The least direct gap lies at the zone-boundary point k = (0, 1, 0). Here k is in the reciprocal axes of the conventional cell."], "on_the_method": {"known_error": "On compounds with a large volume per atom in our tests, it missed measured formation enthalpies by 0.06 eV per atom and volumes by 1.7% on average. Its competing phases and elements may have used any of our builds. Put on one zero, their energies agreed within 0.13 meV per atom in nine of ten, but about one magnetic run in fifty ended in another state."}}, "run_times": {"relaxation_and_ground_state": ["The learned potential PET-MAD, first guess at the structure, which DFT may not use (10 atoms): 8 s on 4 vCPUs (AMD EPYC).", "r²SCAN+rVV10 single point, 2 runs (10 atoms): 18 s (160 k-points) and 34 s (36 k-points, spin-polarised) on 4 vCPUs (Intel Xeon).", "r²SCAN+rVV10 relaxation (10 atoms, 36 k-points, 6 steps): 22 s on 4 vCPUs (Intel Xeon).", "r²SCAN+rVV10 single point with band energies (10 atoms, 36 k-points, bands at 63 k-points): 7 s on 16 vCPUs (Intel Xeon).", "r²SCAN+rVV10 single point with band energies (10 atoms, 36 k-points, bands at 8 k-points): 10 s on 4 vCPUs (Intel Xeon).", "Together these used 8.0 vCPU-minutes."]}}